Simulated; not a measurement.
{"formula": "Bi3FeO6", "space_group": "Cmc2_1", "property": "electronic permittivity and Born charges", "method": {"name": "HSE06 perturbation theory, with the ions held, on the structure from r²SCAN+U (U = 2.5 eV on Fe), in its magnetic order", "program": "dft", "known_error": "In our tests of HSE06 on 15 magnetic insulators, beside four in which it gave no value or didn't finish, the electronic permittivity was typically 6% from the measured one, and no crystal's mean error was much over 10%, except in two compounds of Eu, whose values were 20 and 51% too high."}, "notes": ["The indices and the reflectance, at normal incidence, hold well below the gap and above the vibrations, and the polarisability is by Clausius and Mossotti's relation. A single permittivity is a mean over directions, and the single index and the reflectance follow from the mean electronic permittivity. The principal indices are listed lowest first, and the birefringence is their spread.", "Tensors have x along a and y in the plane of a and b, and a Born tensor is that of the atom at its site's listed position, with a row for each direction of the field. An element's sites are numbered in the structure's order.", "The values leave out spin–orbit coupling.", "The remaining notes are on the crystal's structure and ground state.", "In our tests on oxides, the gap in r²SCAN with a U missed measured ones by 0.5 eV on average, and was about as often too wide as too narrow.", "With spin–orbit coupling a gap in r²SCAN+U is usually too narrow, so it needn't be nearer the real one than the gap without.", "r²SCAN+U can choose the wrong magnetic order, or give one to a crystal that really has none."], "caution": "Some of these results are doubtful; see the notes after them.", "structure": {"cell": {"a": 9.512, "b": 11.786, "c": 5.503}, "sites": [["Bi", "4a", 0, 0.1028, 0], ["Bi", "8b", 0.193, 0.3836, -0.0132], ["Fe", "4a", 0, 0.3063, 0.54], ["O", "4a", 0, 0.2744, 0.2079], ["O", "4a", 0, 0.4421, 0.7199], ["O", "8b", 0.1526, 0.034, 0.252], ["O", "8b", 0.1631, 0.2468, 0.7009]], "relaxed_in": "r²SCAN+U (U = 2.5 eV on Fe)", "starting_structure": "a calculated one from the Alexandria database"}, "values": {"electronic_permittivity": 5.64, "refractive_index": 2.37, "principal_refractive_indices": [2.315, 2.4, 2.406], "birefringence": 0.091, "reflectance_below_the_gap": 0.166, "electronic_polarisability_Å3_per_formula_unit": 22.4, "electronic_permittivity_tensor": [[5.76, 0, 0], [0, 5.36, 0], [0, 0, 5.79]], "born_charges_e": [{"site": "Bi1", "mean": 4.4, "tensor": [[4.24, 0, 0], [0, 4.53, 0.33], [0, 0.01, 4.44]]}, {"site": "Bi2", "mean": 4.75, "tensor": [[5.28, 0.55, 0.34], [0.6, 4.43, -0.29], [0.53, -0.44, 4.54]]}, {"site": "Fe", "mean": 2.89, "tensor": [[2.7, 0, 0], [0, 2.08, 0.46], [0, 0.54, 3.9]]}, {"site": "O1", "mean": -2.93, "tensor": [[-2.26, 0, 0], [0, -2.85, -0.65], [0, -0.14, -3.67]]}, {"site": "O2", "mean": -2.8, "tensor": [[-3.15, 0, 0], [0, -2.6, 0.34], [0, -0.17, -2.64]]}, {"site": "O3", "mean": -2.88, "tensor": [[-3.4, -0.22, -1.32], [-0.37, -2.31, -0.13], [-0.63, 0.05, -2.91]]}, {"site": "O4", "mean": -2.66, "tensor": [[-2.65, 0.64, 0.15], [0.41, -2.7, -0.89], [0.21, -0.81, -2.64]]}]}, "ground_state": {"method": "r²SCAN+U", "program": "dft", "energy_above_hull_meV_per_atom": 70, "magnetic_order": "antiferromagnetic"}, "notes_on_the_results": {"notes": ["The field's k-mesh was a little too coarse. So HSE06's response is corrected by half of the change that PBEsol+U shows from that mesh to a converged one, since HSE06's electronic permittivity changed by about that share in our tests. Uncorrected, the mean electronic permittivity is 5.53.", "The structure's stability wasn't tested in HSE06. In r²SCAN+U a vibration at Γ is imaginary, at 91i cm⁻¹."]}, "run_times": {"this_property": ["HSE06 single point (20 atoms, 16 k-points, spin-polarised): 4.4 min on 16 vCPUs (AMD EPYC).", "HSE06 DFPT permittivity and Born charges with their ground state (20 atoms, 16 k-points, spin-polarised): 21 min on 32 vCPUs (AMD EPYC).", "PBEsol+U single point (20 atoms, 32 k-points, spin-polarised): 22 s on 4 vCPUs (AMD EPYC).", "PBEsol+U single point (20 atoms, 120 k-points, spin-polarised): 39 s on 16 vCPUs (AMD EPYC).", "PBEsol+U single point with band energies, 2 runs (20 atoms, 120 k-points, spin-polarised): 44 s (bands at 10 k-points) and 72 s (bands at 79 k-points) on 16 vCPUs (AMD EPYC).", "PBEsol+U DFPT permittivity and Born charges with their ground state, 2 runs (20 atoms, spin-polarised): 2.2 min (16 k-points) and 5.5 min (54 k-points, 96-point k-mesh for the field's response in a reduced basis) on 16 vCPUs (AMD EPYC).", "Together these used 15 vCPU-hours."]}}